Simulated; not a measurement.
{"step": "MoF5* → MoF4* + F*", "covered_by": "C2H5*, 4 in the cell, or 3.6 a nm²", "face": "Mo(110)", "about": "Part of a network of reactions for the thermal atomic layer deposition of Mo on itself. The slab was cut from the crystal at rev-vdW-DF2's lattice (a = 3.149 Å), and is 6.7 Å thick, with its lowest 50% of atoms held. In rev-vdW-DF2's tests of this slab with Cl, CO and an adatom, a finer k-mesh than the energies' moved an energy of adsorption by up to 0.03 eV (1.5%), a wider cell (where the site was the same) by 0.02 eV (0.8%), and more held layers by 0.02 eV (0.9%), where the percentages are of those energies' mean size. ", "method": "Plane-wave PAW DFT in our DFT code. rev-vdW-DF2 made the structures and vibrations, from starts that learned potentials proposed, and r²SCAN+rVV10, optB88-vdW and RPBE are single points on those structures. optB88-vdW is close kin to rev-vdW-DF2, so their agreement shows little. RPBE has no dispersion, so it binds large fragments too weakly, to the slab and to each other. A star marks what is adsorbed. Energies are electronic, with no zero-point energy unless they say so. PET-MAD ran with D3 dispersion. The slab is Mo64, with its lowest 32 atoms held, in a cell of 1.12 nm² by 25 Å, with a dipole correction. Its k-mesh is 2×2 shifted for structures and 3×3 for energies, which are extrapolated from a Gaussian smearing of 0.2 eV. Each energy had a search for lower electronic states. rev-vdW-DF2's also tested for a magnet, and the other methods have spin only where it found one. In a bond or a structure the slab's atoms are marked (s) and the layer's (l), and z is from the slab's highest atom under the layer alone. Atoms count as bonded within 1.22 times the sum of their covalent radii plus 0.1 Å, and hollows of different stacking aren't told apart. Wavenumbers are with the slab held still, so by the reduced mass the stretch of a bond to one of its atoms is too low, by up to about half where that atom is much the lighter. The layer is held still too, so the stretch of a heavy atom's bond to one of its light atoms can be several times too low. The layer's copies are spectators, and whatever the equation names is added to them. Every structure has that same count, which stay whole on the slab but are arranged anew, and its energy is taken against the layer alone, as its own search arranged it, which needn't be the lowest way. What is added can squeeze the spectators into the rest of a small cell, which can cost more than on a wide face at this coverage. Only a metal atom that is added, bare or in a complex, may bond to spectators, and not if one of its ligands is their like. Any other bond to one counts as another species, and so as another step. Whether such a layer would form, or last at a process's temperature, isn't tested here. Each reactant and product is at its lowest found, in a cell of its own with the whole layer. But MoF5* was sought by landing the free molecule, so a lower form may lie behind a barrier. A path may pass through such a form, and the values still count from the given one.", "the_layer_alone_in_rev-vdW-DF2": {"copies_by_their_bonds": {"C to 1 Mo; C to 3 Mo; H to 1 Mo (×3)": 4}}, "search": "The learned potential PET-MAD began 18 scans and 40 guesses with the bonds half made, tried tops in 64 further arrangements of the spectators, and refined the lowest. DFT tried 3 of its lowest paths, and a lower one may exist. Moves between sites, of the spectators too, are taken to be faster than the step.", "known_errors": ["Against 15 barriers of small molecules on Ru, Rh, Ir and NiAl, derived from measurements (three are those of functionals that match molecular beams, one of them RPBE), the mean absolute error was 0.41 eV (46% of the mean size) in rev-vdW-DF2, 0.50 (55%) in r²SCAN+rVV10, 0.35 (39%) in optB88-vdW and 0.16 (18%) in RPBE. On average rev-vdW-DF2 put the 7 from the gas 0.56 eV (77%) too low, the 5 splittings on the surface 0.29 eV (31%) too low and the 3 recombinations 0.28 eV (22%) too high. In rev-vdW-DF2, 29 differences between them of over 0.2 eV (0.87 on average) were 58% off, and 86% had the right sign. So rev-vdW-DF2 missed our pass mark (0.2 eV and 25%, with differences under 50% off and 85% right in sign). RPBE met it. Trends between faces are barely tested. No measured case had a halogen, a precursor or a large ligand, or was on Mo or a silicide.", "In all 26 whole reactions that were checked against tabulated enthalpies (of metal halides, carbonyls and RuO₄), all four methods put the way from the gaseous precursor to the film too far uphill, by a mean 1.6 to 1.9 eV a molecule (47% to 57% of the mean size). Their spread doesn't show this error, and how it's shared among the steps is unknown.", "That check is of clean faces. Among spectators only two values were checked, water's binding among O on Ru and CO's barrier to burning among O on Rh (with 0.44 of a layer, against the measured 0.5), and the mean absolute error was 0.18 eV (20% of the mean size) in rev-vdW-DF2, 0.33 (37%) in r²SCAN+rVV10, 0.18 (21%) in optB88-vdW and 0.27 (30%) in RPBE. These are too few for a pass.", "A lower arrangement may exist. A fragment that is no step's reactant has seldom had such a start.", "Of 161 random states and tops on covered faces, a search twice as long from another seed found one lower by over 0.1 eV for 29 (18%), by 1.12 eV at most, and only a higher one for 25. It found one for 1 of the 2 that had none.", "In 14 random cases with no spin in the narrower cells, VASP's r²SCAN+rVV10 gave the saddles' heights over their two ends within 0.008 eV of this program's on average (1.0% of their mean size), and 0.04 eV at worst."], "outcome": "The top is a saddle that was converged on DFT's forces, with a negative curvature along its mode. DFT relaxations from its two sides gave the structures before and after it. Those could stop at 0.05 eV/Å, so either may be a shelf and no true minimum.", "top_above_the_reactants_eV": {"covered": {"rev-vdW-DF2": 0.36, "r²SCAN+rVV10": 0.36, "optB88-vdW": 0.34, "RPBE": 0.45, "range": "0.11 eV, 29% of their mean size (0.02 eV without RPBE)"}}, "top_above_the_free_molecule_eV": {"covered": {"rev-vdW-DF2": -3.9, "r²SCAN+rVV10": -4.56, "optB88-vdW": -4.09, "RPBE": -1.89, "range": "2.67 eV, 74% of their mean size (0.66 eV without RPBE)", "signs": "agree"}, "clean": {"rev-vdW-DF2": -3.91, "r²SCAN+rVV10": -4.44, "optB88-vdW": -3.99, "RPBE": -2.49}}, "rise_of_the_top_from_the_clean_face_eV": {"rev-vdW-DF2": 0.01, "r²SCAN+rVV10": -0.12, "optB88-vdW": -0.09, "RPBE": 0.6, "range": "0.72 eV, 351% of their mean size (0.13 eV without RPBE)", "signs": "differ, but only by RPBE's"}, "entrance": "PET-MAD pressed the molecule through the layer onto the slab and lifted it off in several ways, and DFT relaxed only the highest point of the lowest one or two, with the height of its centre held and springs that keep its bonds from stretching far, which can raise it. A point whose layer then moved by over 0.8 Å is passed over, so the easiest way in may be lower. It lay 4.6 Å from the slab, and at -0.74 eV against the free molecule in rev-vdW-DF2. So no clear barrier over the gas was seen, but the potential may hide one further in.", "rates": {"about": "By transition-state theory, at kT/h over the highest in free energy of the top and the two sides, with no tunnelling, diffusion or count of equivalent paths. Where two fragments meet, a constant is per site, and is to be multiplied by both coverages. The adsorbate's atoms vibrate harmonically on a rigid slab, with imaginary modes and those under 50 cm⁻¹ raised to that, which understates the entropy of what is loosely bound. They leave out the layer's own vibrations and the entropy of its arrangements. The products apart have no energy here, so no rise to them is counted.", "°C": [200, 300, 400], "forward": {"rev-vdW-DF2_zero_point_change_to_the_top_eV": -0.02, "rev-vdW-DF2_prefactor_over_the_top_at_300_°C_per_s": "4.4e+12", "log10_rate_constant_per_s": {"rev-vdW-DF2": [9.0, 9.7, 10.1], "r²SCAN+rVV10": [9.0, 9.7, 10.1], "optB88-vdW": [9.2, 9.8, 10.3], "RPBE": [8.1, 8.9, 9.5], "range": [1.1, 0.9, 0.8], "range_without_RPBE": [0.2, 0.1, 0.2]}}, "from_the_gas": {"about": "Of an ideal gas that is trapped at every collision, and then either leaves or takes this step, on 15 sites a nm². It assumes a free way to where the path begins, which may be a ready hole in the layer, so the real chance may be orders of magnitude lower.", "collisions_per_site_and_s_at_10_Pa": [5800.0, 5300.0, 4900.0], "log10_chance_per_collision_if_the_way_in_is_free": {"rev-vdW-DF2": [0.0, 0.0, 0.0], "r²SCAN+rVV10": [0.0, 0.0, 0.0], "optB88-vdW": [0.0, 0.0, 0.0], "RPBE": [0.0, 0.0, 0.0], "range": [0.0, 0.0, 0.0], "range_without_RPBE": [0.0, 0.0, 0.0]}}}, "in_rev-vdW-DF2": {"apart": {"MoF5*": "Mo to 4 Mo; F to 1 Mo (×4)"}, "along_the_path": {"before": {"eV_against_the_top_on_the_structures_mesh": -0.23, "parting_Mo1–F5_Å": 2.05, "bonded": "Mo to 4 Mo; F to 1 Mo (×4)"}, "top": {"eV_against_the_top_on_the_structures_mesh": 0.0, "parting_Mo1–F5_Å": 2.65, "bonded": "Mo to 4 Mo; F to 1 Mo (×3); F to 2 Mo"}, "after": {"eV_against_the_top_on_the_structures_mesh": -0.38, "parting_Mo1–F5_Å": 3.85, "bonded": "Mo to 4 Mo; F to 1 Mo (×3); F to 2 Mo"}}, "at_the_top": {"bonds_to_the_slab_Å": {"Mo1–Mo(s)": [2.5, 2.79, 2.96, 3.02], "F2–Mo(s)": [2.22], "F3–Mo(s)": [2.18], "F5–Mo(s)": [2.19, 2.2], "F6–Mo(s)": [2.17]}, "own_bonds_Å": {"Mo1–F2": 2.04, "Mo1–F3": 2.01, "Mo1–F4": 1.93, "Mo1–F6": 2.07}, "bader_charge_e": -1.98, "bader_charges_e": {"Mo1": 1.49, "F2": -0.7, "F3": -0.69, "F4": -0.65, "F5": -0.72, "F6": -0.7}, "work_function_eV": {"the_layer_alone": 3.19, "with_it": 4.04}, "moment_of_the_cell_μB": 0.54, "wavenumbers_cm-1": "85i 83 96 124 139 154 176 190 232 259 267 281 300 353 429 450 465 556", "to_the_nearest_spectators_Å": ["F5–H(l) 2.13", "F3–H(l) 2.21", "F2–H(l) 2.25"], "structure_Å": "Mo1 0.00 0.00 1.99; F2 1.54 -1.33 2.19; F3 -1.38 -1.46 2.10; F4 0.53 0.85 3.64; F5 2.17 1.48 1.59; F6 -1.72 1.13 2.14; Mo(s) -1.10 -1.53 -0.06; Mo(s) -1.88 1.08 -0.03; Mo(s) 1.64 -1.55 -0.01; Mo(s) 0.80 1.11 -0.09; Mo(s) 3.56 1.10 -0.06; H(l) 4.20 1.31 2.21; H(l) -0.70 -3.30 3.13; H(l) 3.76 -1.10 1.91"}}, "doubts": ["Some of these results are doubtful; see the notes after them."], "notes_on_the_results": {"doubts": ["On PET-MAD 8 of 56 starts of MoF5* broke up, so it may split where it reaches the slab, as most of those starts put it in a ready hole in the layer. Its state is only the lowest that stayed whole."]}, "run_times": ["a search for a fragment's layers with the learned potential PET-MAD (141 atoms): 2,968 s on 16 vCPUs (AMD EPYC).", "anneals by molecular dynamics, and relaxations with a learned potential, and not DFT (92 atoms): 131 s on one shared H100.", "relaxations with a learned potential, and not DFT (92 atoms): 2 s on one shared H100.", "rev-vdW-DF2 relaxation of a slab in our DFT code, 4 runs (92 atoms): 65 to 97 s each on 16 vCPUs (AMD EPYC).", "rev-vdW-DF2 single point on a slab in our DFT code, with a search for lower electronic states, 3 runs (92 to 98 atoms): 41 to 821 s each on 16 vCPUs (AMD EPYC, Intel Xeon).", "a search for a fragment's poses with the learned potential PET-MAD (70 atoms): 391 s on 16 vCPUs (AMD EPYC).", "a search for a step's saddles with the learned potential PET-MAD, 2 runs (70 to 98 atoms): 456 to 1,576 s each on 16 vCPUs (AMD EPYC).", "a search for a fragment's poses among spectators with the learned potential PET-MAD (98 atoms): 986 s on 16 vCPUs (AMD EPYC).", "rev-vdW-DF2 search for a saddle and its ends in our DFT code, with the learned potential PET-MAD choosing the steps (98 atoms): 1,975 s on 16 vCPUs (AMD EPYC).", "r²SCAN+rVV10 single point on a slab in our DFT code, with a search for lower electronic states, 2 runs (92 to 98 atoms): 171 to 637 s each on 16 vCPUs (AMD EPYC, Intel Xeon).", "optB88-vdW single point on a slab in our DFT code, with a search for lower electronic states, 2 runs (92 to 98 atoms): 62 to 269 s each on 16 vCPUs (AMD EPYC).", "RPBE single point on a slab in our DFT code, with a search for lower electronic states, 2 runs (92 to 98 atoms): 38 to 232 s each on 16 vCPUs (AMD EPYC).", "rev-vdW-DF2 force constants of an adsorbate by finite differences in our DFT code (98 atoms): 1,676 s on 16 vCPUs (Intel Xeon)."]}